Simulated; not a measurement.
{"formula": "Ga2Se3", "space_group": "C2/m", "property": "large polarons", "method": {"name": "r²SCAN+rVV10, by Fröhlich's model and Feynman's solution of it, from the band masses, the Born charges and the vibrations at Γ, with the response to a field in r²SCAN", "program": "dft", "known_error": "In our tests on six simple semiconductors and halides, the electrons' coupling lay within 20% of the value that follows from measurements in five (listed by Devreese, arXiv:cond-mat/0004497) and was half of it in CuCl (whose measured phonon we took from memory), and holes, edges of d or f bands and compounds of Pb, Bi or Po weren't tested."}, "notes": ["Spin–orbit coupling is left out. Where the edge is made of the p, d or f levels of Se, it can change a mass severalfold, and the other values change with the mass.", "Masses are in electron masses, at the polar phonons' energy from each band edge, and α is the Fröhlich coupling. The model leaves out short-range forces, which can trap a carrier whatever its α.", "Here k is in the reciprocal vectors of the cell that is given.", "The remaining notes are on the crystal's structure and ground state.", "The gap in r²SCAN+rVV10 is typically 20 to 30% too narrow, by our tests."], "caution": "The crystal's structure or ground state is in some doubt; see the notes after the results.", "structure": {"cell": {"a": 13.476, "b": 3.69, "c": 10.163, "beta": 97.5}, "sites": [["Ga", "4i", 0.1668, 0, 0.414], ["Ga", "4i", 0.3253, 0, 0.9329], ["Se", "4i", 0.1393, 0, 0.9119], ["Se", "4i", 0.3479, 0, 0.4128], ["Se", "4i", 0.4089, 0, 0.7447]], "relaxed_in": "r²SCAN+rVV10", "starting_structure": "a calculated one from the Open Quantum Materials Database"}, "values": {"electron_frohlich_coupling": null, "electron_polaron_binding_meV": null, "electron_polaron_mass_m_e": null, "hole_frohlich_coupling": 1.13, "hole_polaron_binding_meV": 32, "hole_polaron_mass_m_e": 0.94, "mean_longitudinal_polar_phonon_meV": 28}, "ground_state": {"method": "r²SCAN+rVV10", "program": "dft", "energy_above_hull_meV_per_atom": 91, "magnetic_order": "none"}, "notes_on_the_results": {"notes": ["ε∞ is 6.69 and ε₀ is 10.7, and 1/ε∞ − 1/ε₀, as a mean over directions, is 0.0517. The longitudinal polar modes that screen most lie between 22 and 37 meV.", "Electrons, at Γ: the conductivity mass is 0.19, and α uses ⟨√m⟩² = 0.19. Summed over the polar modes, α is 0.49, and with a mean phonon of 27 meV the length √(ħ/2mω) is 27.2 Å. The polaron is bound by 13.6 meV, and its mass is 0.21. None of these numbers for the electrons counts as a value, since in r²SCAN+rVV10 another valley, or a flat stretch of the band, lies within 0.05 eV of their edge, and the model leaves that out.", "Holes, at a point near k = (0.53, 0, −0.42): the conductivity mass is 0.60, and α uses ⟨√m⟩² = 1.2. Summed over the polar modes, α is 1.13, and with a mean phonon of 28 meV the length √(ħ/2mω) is 10.8 Å. The polaron is bound by 31.5 meV, and its mass is 0.94. With the band's anisotropy, the coupling is taken to add to the polaron's mass as α = 2.27 would in a round band. By direction and band, the masses run from about 0.20 to 8.2 or more, so one mass stands for them only roughly.", "The remaining notes are on the crystal's structure and ground state.", "The crystal lies 91 meV per atom above another structure of this formula, a measured one (COD 2020137) in space group Cc."]}, "run_times": {"this_property": ["r²SCAN+rVV10 finite-difference Γ-point phonons with their ground state (10 atoms, 81 k-points): 8.9 min on 16 vCPUs (AMD EPYC).", "r²SCAN DFPT permittivity and Born charges with their ground state (10 atoms, 81 k-points, 864-point k-mesh for the field's response in a reduced basis): 12 min on 16 vCPUs (Intel Xeon).", "r²SCAN+rVV10 single point with band energies, 2 runs (10 atoms, 40 k-points): 14 s (bands at 105 k-points) and 38 s (bands at 197 k-points) on 16 vCPUs (Intel Xeon).", "r²SCAN+rVV10 single point with band energies, 5 runs (10 atoms, 40 k-points): from 19 s (bands at 1 k-point) to 31 s (bands at 35 k-points) on 4 vCPUs (Intel Xeon), summing to 2.1 min.", "Together these used 5.9 vCPU-hours."]}}